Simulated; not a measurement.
{"formula": "V2AlC", "space_group": "P6_3/mmc", "property": "the optical frequencies, with the atoms that move in each", "method": {"name": "lattice dynamics at Γ, starting from the crystal as relaxed in RPBE", "program": "our DFT code", "run_in": "RPBE", "as_run": ["Our DFT code calculated the vibrations at Γ by perturbation theory in RPBE, for the relaxed crystal."], "in_general": "The harmonic frequencies at the zone centre of the primitive cell are calculated in the ground state's own method and magnetic order, for a metal or an insulator. They leave out the longitudinal shift, anharmonicity and the rest of the zone, so they can't show that a crystal is stable. Against 15 or more crystals' measurements, r²SCAN's and HSE06's highest frequency was typically 2 or 3% off, more if soft. Our DFT code gives the force constants, or VASP the forces on displaced atoms, from which our own scripts take them. The scripts impose the crystal's symmetry and the acoustic sum rule, and find the modes."}, "notes": ["Our DFT code calculated the vibrations at Γ by perturbation theory in RPBE, for the relaxed crystal."], "structure": {"cell": {"a": 2.924, "c": 13.225}, "sites": [["V", "4f", "1/3", "2/3", 0.5849], ["Al", "2c", "1/3", "2/3", 0.25], ["C", "2a", 0, 0, 0]], "relaxed_in": "RPBE", "starting_structure": "a calculated one from the Materials Project"}, "values": {"lowest_optical_vibration_at_Γ_in_cm⁻¹": 105, "highest_vibration_at_Γ_without_the_longitudinal_shift_in_cm⁻¹": 682}, "notes_on_the_results": {"notes": ["Optical vibrations at Γ in cm⁻¹, each with the element that has the largest share of its kinetic energy: 105 (×2, 90% V), 155 (×2, 89% Al), 158 (90% V), 187 (×2, 81% Al), 250 (×2, 100% V), 251 (×2, 89% V), 255 (66% Al), 339 (81% Al), 349 (100% V), 374 (66% V), 648 (90% C), 648 (90% C), 681 (×2, 90% C), 682 (×2, 90% C).", "Each element's frequency in cm⁻¹, if one of its atoms moved in every primitive cell, all in step, with the other atoms held, as a root mean square over sites and directions: V 263, Al 222 and C 637. That leaves out the forces between an atom and its own copies, the nearest 2.9 Å away, so an atom that moved alone could be far faster. The root mean square of all the frequencies at Γ, with the three acoustic ones as zero, is 385 cm⁻¹."]}, "run_times": {"this_calculation": ["Our DFT code, RPBE DFPT Γ-point phonons with their ground state (8 atoms, 1,156 k-points): 62 s on 16 vCPUs (Intel Xeon)."]}}